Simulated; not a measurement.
{"formula": "Sr3La(CN2)2F5", "space_group": "Cm", "property": "lattice thermal conductivity", "of": {"temperature_K": 600}, "method": {"name": "the phonons' Boltzmann equation with three-phonon, four-phonon and isotope scattering, and wave-like tunnelling between branches, on forces from r²SCAN", "program": "The DFT code, phono3py 4.13 and FourPhonon 1.3, with our own scripts for the force constants", "known_error": "In our tests near 300 K, some in PBEsol, crystals that were too anharmonic for this method or had imaginary modes came out at 0.3 to 4 times the measured value."}, "notes": ["The crystal is taken as perfectly ordered, and any mixing of its elements on one kind of site, as in a solid solution, would usually lower the conductivity, and greatly if their masses differ widely.", "An element's sites are numbered in the order in which the structure lists them.", "Wavevectors q are in the reciprocal axes of the conventional cell. After ≡ comes the shortest equivalent one.", "The remaining notes are on the crystal's structure and ground state.", "The gap in r²SCAN is typically 20 to 30% too narrow, by our tests."], "caution": "Some of these results are doubtful; see the notes after them.", "values": {"conductivity_W_per_m_K": null}, "structure": {"cell": {"a": 6.573, "b": 11.541, "c": 6.548, "beta": 119.81}, "sites": [["Sr", "2a", 0, 0, 0], ["Sr", "4b", 0.1735, 0.3418, 0.3314], ["La", "2a", 0.3319, 0, 0.6646], ["C", "4b", 0.1861, 0.2486, 0.8235], ["N", "4b", 0.1132, 0.3363, 0.7015], ["N", "4b", 0.2604, 0.1604, 0.9427], ["F", "2a", 0.4129, 0, 0.3367], ["F", "2a", 0.6592, 0, 0.0682], ["F", "2a", 0.924, 0, 0.5884], ["F", "4b", 0.061, 0.1383, 0.336]], "relaxed_in": "r²SCAN", "starting_structure": "a calculated one from the Materials Project"}, "ground_state": {"method": "r²SCAN", "program": "dft", "energy_above_hull_meV_per_atom": 0, "magnetic_order": "none"}, "notes_on_the_results": {"notes": ["The conductivity isn't settled, since the calculation gives its phonons a mean width of 25.0% of their frequencies, counting none as over 100%, which is too wide for the method, whose limit is 8%. That width may be the method's error, since the crystal has stiff bonds, with phonons up to 2124 cm⁻¹, and where such bonds swing, as in a molecular ion, this method can overstate four-phonon scattering. Without four-phonon scattering, whose calculated rates are unsure once they are so high, the mean width would be 7.6%. The fitted force constants give no imaginary phonon.", "The solution itself came to 0.88 W/(m K), as a mean over directions. That and the figures below may be far off, and count as no values. In our tests, crystals that were too anharmonic mostly came out at 0.4 to 0.9 times their measured conductivities, but CuI at 4 times. The force constants were fitted to the forces in 142 randomly displaced supercells, with Born charges found by perturbation theory with r²SCAN.", "By direction, the solution came to 0.72 W/(m K) along a, 1.01 along b and 0.87 along c, and its principal values are 0.72, 0.92 and 1.01. The lowest lies along a.", "The heat capacity is 2.60 MJ/(m³ K). In displacements as large as classical thermal motion's, the cubic forces are 24% of the harmonic ones. The strongest bonds set that figure, which says little of a loosely held atom. Over all the modes, most of which carry little heat, the phonons' widths are on average 25.0% of their frequencies, and would be 7.6% without four-phonon scattering. Four-phonon collisions make 59% of the scattering of those that carry the heat.", "Half of the heat is carried by phonons below 48 cm⁻¹, and nine tenths below 211, in a spectrum that reaches 2124 and whose widest gap runs from 1315 to 2033. Half is carried by free paths of over 2.7 nm, in modes that hold 0.45% of the heat capacity. Half is carried by phonons that are faster than 2.6 km/s, and half by those that live longer than 0.83 ps. These medians follow whichever modes still carry the heat, so more scattering can raise them.", "By frequency, in steps of 50 cm⁻¹ from zero, the shares of the heat are 52, 22, 8, 7, 3 and 4%, with 4% above 300. By branch, counted from the lowest at each wavevector, the first 6 carry 13, 34, 24, 2, 1 and 1%, and the other 39 together 25%.", "These are the 8 modes with the largest shares of the heat on this mesh of 490 wavevectors, each with its number of equivalent wavevectors, its frequency, speed and lifetime, and their joint share: branch 3 at q = (0, 0, 1/7), ×2, 44 cm⁻¹, 5.0 km/s, 3.0 ps, 5.6%; branch 3 at q = (1/7, 0, −1/7), ×2, 44 cm⁻¹, 5.1 km/s, 2.0 ps, 3.8%; branch 2 at q = (1/7, 1/5, −1/7), ×4, 31 cm⁻¹, 2.9 km/s, 3.4 ps, 3.3%; branch 2 at q = (1/7, 1/5, 0), ×4, 30 cm⁻¹, 2.9 km/s, 3.4 ps, 3.2%; branch 2 at q = (1/7, 0, −1/7), ×2, 26 cm⁻¹, 3.0 km/s, 4.6 ps, 3.0%; branch 2 at q = (1/7, 0, 0), ×2, 24 cm⁻¹, 2.9 km/s, 4.6 ps, 2.8%; branch 2 at q = (0, 1/5, 0), ×2, 16 cm⁻¹, 2.7 km/s, 6.4 ps, 2.3%; branch 3 at q = (1/7, 0, 0), ×2, 44 cm⁻¹, 5.2 km/s, 1.1 ps, 2.2%. The modes nearest Γ also stand for the longer waves that the mesh misses, so their shares, and those of the lowest frequencies, depend on the mesh. The four-phonon rates are sampled at random, so the lifetime and share of a mode that is scattered mostly that way can be far off.", "It would be 56% higher without four-phonon scattering, the same with one isotope of each element, and the same by relaxation times, which treat every collision as resisting the flow. Tunnelling between modes gives 76% of it, or 0.67 W/(m K), which is left out of the shares of the heat above. Our own correction for the longest sound waves, which phono3py's mesh samples poorly, gives 4% of the conductivity. In grains of 100 nm, whose walls scatter every phonon, it is 0.87 W/(m K), or 99% as much. That includes 0.67 W/(m K) of tunnelling, which was calculated again with the walls' scattering added to the modes' widths. Of the heat in those grains, tunnelling aside, half is carried below 50 cm⁻¹ and nine tenths below 219, and the lowest three branches carry 70%. With tunnelling, the conductivity within such a grain is 0.71 W/(m K) along a, 1.00 along b and 0.85 along c. Tunnelling isn't calculated again for the mean values without four-phonon scattering and with one isotope of each element, but is held at 0.67 W/(m K).", "By the fitted force constants, the lowest optical mode at Γ is 93 cm⁻¹, with 44% of its kinetic energy on Sr (36% on Sr2), 34% on N (29% on N1) and 14% on La; and the lowest mode of the waves that double the cell, at the zone-boundary point q = (1, 0, 0) ≡ (0, 1, 0), is 48 cm⁻¹, with 40% of its kinetic energy on Sr (27% on Sr2 and 13% on Sr1), 28% on La, 17% on N (13% on N1) and 15% on F. A mode can be low because its atoms are heavy, so these shares needn't show which atom is held most loosely.", "At 600 K its phonons are strongly damped. Heat then also shifts their frequencies, which is left out, and can change the value by a third or more. The widths and the four-phonon share may be too high, and the conductivity too low, since the crystal has stiff bonds, with phonons up to 2124 cm⁻¹, and where such bonds swing, as in a molecular ion, this method can overstate four-phonon scattering.", "A separate calculation of its harmonic spectrum, by frozen waves, found no imaginary mode at its own wavevectors."]}, "run_times": {"this_property": ["Drawing of randomly displaced supercells: 2 s on 4 vCPUs (AMD EPYC).", "r²SCAN single point, 78 runs: from 6 s (75 atoms, 4 k-points) to 19 s (75 atoms, 9 k-points) on 16 vCPUs (AMD EPYC), summing to 15 min.", "r²SCAN single point, 68 runs: from 14 s (45 atoms, 4 k-points) to 32 s (45 atoms, 2×2×2 k-mesh) on 4 vCPUs (AMD EPYC), summing to 27 min.", "r²SCAN DFPT permittivity and Born charges with their ground state (15 atoms, 48 k-points, further k-points of its own for the field's response): 15 s on 16 vCPUs (AMD EPYC).", "phono3py and FourPhonon, phonon Boltzmann transport with three-phonon scattering and randomly sampled four-phonon processes, after a fit of force constants to given forces (15 atoms, 490 three-phonon q-points): 12 min on 16 vCPUs (AMD EPYC).", "Together these used 9.2 vCPU-hours."]}}